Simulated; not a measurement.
{"formula": "YSc2HfN4", "space_group": "P2/m", "property": "orbital make-up of the electronic states", "method": {"name": "r²SCAN, with Löwdin's projections of the states", "program": "our DFT code", "known_error": "In our tests on 61 crystals, our DFT code and VASP agreed within 0.05 eV on a centre and 1 point on a share nine times in ten, but another choice of orbitals often changes a share by 10 to 60% of itself, and typically moves a centre by 0.1 eV, or by 0.3 for an early metal's d and 0.7 for a metal's p."}, "notes": ["Our DFT code projects the states on free atoms' orbitals, made orthogonal by Löwdin's method, and our own script averages over energy, so counts and shares are approximate.", "A shell's centre is the mean energy of the middle 80% of its filled states, over all its element's atoms, and its marks are the means around their 10% and 90% points. Its count includes its share of the bonds, so a formally empty shell has one too.", "What a shell has below the lowest energy that is counted, as in the 2s bands of N, O and F, is left out, so its count can be short.", "Energies are from the Fermi level, and states are counted down to −12 eV. A shell may have gaps between its marks, so its centre is a mean and needn't be a level. Weight in a distant band can pull a mark far out, and the centre too.", "Densities of states are of both spins, and are converged to about 5%, except beside narrow peaks and in dips. Those at the Fermi level are averaged over about 0.1 eV, so beside a steep edge they take in its tail.", "The rest of the states lies in shells that aren't named, such as most elements' outer s, or in no orbital, as between the atoms. Most metals' empty p shells aren't projected on, so their neighbours' counts and shares take in part of that weight.", "The d shells of Y and Sc are wide enough to take in part of the neighbours' states, so their weight in the filled states and at the Fermi level can be too high.", "These states are calculated without spin–orbit coupling, which would split Hf 5d."], "structure": {"cell": {"a": 5.611, "b": 3.252, "c": 5.659, "beta": 109.42}, "sites": [["Y", "1a", 0, 0, 0], ["Sc", "1e", 0.5, 0.5, 0], ["Sc", "1g", 0.5, 0, 0.5], ["Hf", "1f", 0, 0.5, 0.5], ["N", "2m", 0.2495, 0, 0.7387], ["N", "2n", 0.2565, 0.5, 0.2655]], "relaxed_in": "r²SCAN", "starting_structure": "a calculated one from the Alexandria database"}, "values": {"filled_shells": {"Y 4d": {"electrons_per_atom": 1.6, "centre_eV": -4.18, "lower_mark_eV": -6.0, "upper_mark_eV": -1.8}, "Sc 3d": {"electrons_per_atom": 1.5, "centre_eV": -3.83, "lower_mark_eV": -5.6, "upper_mark_eV": -1.1}, "Hf 5d": {"electrons_per_atom": 2.1, "centre_eV": -4.45, "lower_mark_eV": -5.9, "upper_mark_eV": -1.6}, "N 2p": {"electrons_per_atom": 4.2, "centre_eV": -4.2, "lower_mark_eV": -5.7, "upper_mark_eV": -2.9}}, "states_at_the_fermi_level_per_eV_per_atom": 0.15, "mean_states_per_eV_per_atom_in_ranges_from_the_fermi_level": {"−1.5 to 0 eV": 0.083, "−0.3 to 0 eV": 0.14, "0 to 0.3 eV": 0.17, "0 to 1.5 eV": 0.26}, "shares_at_the_fermi_level_percent": {"Sc 3d": 42, "Hf 5d": 24, "N 2p": 17, "Y 4d": 15, "the rest": 2}, "states_at_the_fermi_level_per_eV_per_atom_of_its_element": {"Y 4d": 0.17, "Sc 3d": 0.24, "Hf 5d": 0.28, "N 2p": 0.051}}, "ground_state": {"method": "r²SCAN", "program": "our DFT code", "energy_above_hull_meV_per_atom": 50, "magnetic_order": "none"}, "notes_on_the_results": {"notes": ["Within 1.5 eV of the Fermi level the density of states, per eV and atom and averaged over about 0.1 eV, is highest (0.38) at the upper end of that range. Within 1.5 eV of the Fermi level it is lowest (0.014) at the lower end of that range."]}, "run_times": {"this_property": ["Our DFT code, r²SCAN single point with density of states (8 atoms, 539 k-points, 3,120-point k-mesh for the density of states): 25 s on 16 vCPUs (AMD EPYC)."]}}